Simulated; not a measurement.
{"formula": "Bi2MnSnO6", "space_group": "R3", "property": "relaxed structure and formation energy", "method": {"name": "r²SCAN+U (U = 1.7 eV on Mn)", "program": "dft", "known_error": "On oxides and halides with a U in our tests, it missed measured formation enthalpies by 0.03 eV per atom and volumes by 1% on average. Its competing phases and elements may have used any of our builds. Put on one zero, their energies agreed within 0.13 meV per atom in nine of ten, but about one magnetic run in fifty ended in another state."}, "notes": ["A learned potential took the relaxation's first steps, and DFT finished it. No distortion of lower symmetry was looked for, except any that an order of spins or orbitals brings, so the crystal may be unstable against one.", "The values with spin–orbit coupling rest on a further run, with no atom moved and the spins started along c. All the others leave it out. In our tests on four compounds of Pb, formation energies lay 0.12 eV per atom below measured enthalpies on average without the coupling, and 0.03 below with it.", "The hull is built from a list of measured and predicted phases of these elements, in the same method. Most of those were relaxed by a learned potential and then loosely by DFT, which in a few left the potential's cell as it was.", "The energies of the metals with a U, and of O₂, F₂ and Cl₂, each have a shift that is fitted to measured formation enthalpies.", "A label such as Bi1 counts that element's sites, in the structure's order.", "Our list of phases has no other structure of this formula, so none was compared.", "Its gap is called direct or indirect in the zone of the magnetic cell, which is twice as large as the crystal's primitive cell and folds its bands.", "In our tests on oxides, the gap in r²SCAN with a U missed measured ones by 0.5 eV on average, and was about as often too wide as too narrow.", "With spin–orbit coupling a gap in r²SCAN+U is usually too narrow, so it needn't be nearer the real one than the gap without.", "r²SCAN+U can choose the wrong magnetic order, or give one to a crystal that really has none."], "values": {"formation_energy_eV_per_atom": -1.66, "energy_above_hull_meV_per_atom": 38, "band_gap_eV": 2.52, "gap_is_direct": false, "least_direct_gap_eV": 2.58, "density_g_per_cm3": 8.19, "volume_Å3_per_atom": 13.94, "magnetic_order": "antiferromagnetic", "kind_of_order_is_decided_in_this_method": true, "net_moment_μB_per_formula_unit": 0.0, "formation_energy_with_spin_orbit_eV_per_atom": -1.565, "band_gap_with_spin_orbit_eV": 2.13, "dimensions_of_bonding": 3, "is_polar": true, "nearest_neighbours_Å": {"Sn–O": 2.04, "Mn–O": 2.11, "Bi–O": 2.26}, "neighbours": {"Bi1": "6 O (3 at 2.29 and 3 at 2.51 Å)", "Bi2": "6 O (3 at 2.26 and 3 at 2.56 Å)", "Mn": "6 O (3 at 2.11 and 3 at 2.30 Å) [MnO₆ octahedron, angles 77 to 106°]", "Sn": "6 O (3 at 2.04 and 3 at 2.13 Å) [SnO₆ octahedron, angles 79 to 101°]", "O1": "1 Sn at 2.04 Å, 2 Bi at 2.29 and 2.56 Å and 1 Mn at 2.30 Å", "O2": "1 Mn at 2.11 Å, 1 Sn at 2.13 Å and 2 Bi at 2.26 and 2.51 Å"}, "shortest_distances_of_other_pairs_Å": {"Bi–Sn": 3.09, "Bi–Mn": 3.19}, "lowest_mixture_of_other_formulas": [{"formula": "Bi2Sn2O7", "space_group": "Cc", "share_of_atoms": 0.55, "formation_energy_eV_per_atom": -1.728, "structure_is_from": "OQMD"}, {"formula": "Mn3O4", "space_group": "I4_1/amd", "share_of_atoms": 0.233, "formation_energy_eV_per_atom": -2.061}, {"formula": "Bi2O3", "space_group": "P2_1/c", "share_of_atoms": 0.194, "formation_energy_eV_per_atom": -1.373, "structure_is_from": "the Materials Project"}, {"formula": "Bi", "share_of_atoms": 0.022}], "energy_above_that_mixture_meV_per_atom": 38}, "structure": {"cell": {"a": 5.786, "c": 14.419}, "sites": [["Bi", "3a", 0, 0, 0], ["Bi", "3a", 0, 0, 0.4983], ["Mn", "3a", 0, 0, 0.2215], ["Sn", "3a", 0, 0, 0.7122], ["O", "9b", 0.095, 0.3506, 0.7767], ["O", "9b", 0.0969, 0.7238, 0.2787]], "relaxed_in": "r²SCAN+U (U = 1.7 eV on Mn)", "before_relaxation": {"source": "a calculated one from the Alexandria database", "space_group": "R3", "cell": {"a": 5.825, "c": 14.686}, "sites": [["Bi", "3a", 0, 0, 0], ["Bi", "3a", 0, 0, 0.4989], ["Mn", "3a", 0, 0, 0.2203], ["Sn", "3a", 0, 0, 0.7126], ["O", "9b", 0.0855, 0.3497, 0.778], ["O", "9b", 0.0884, 0.7169, 0.2802]]}}, "notes_on_the_results": {"notes": ["Through its 6 O, Bi1 shares a face with 1 Mn, edges with 3 Sn, and corners with 6 Bi (Bi–O–Bi 116 to 120°) and 3 Mn. Through its 6 O, Bi2 shares a face with 1 Sn, edges with 3 Mn, and corners with 6 Bi (Bi–O–Bi 116 to 120°) and 3 Sn. Through its 6 O, Mn shares a face with 1 Bi, edges with 3 Bi, and corners with 3 Bi and 6 Sn. Through its 6 O, Sn shares a face with 1 Bi, edges with 3 Bi, and corners with 3 Bi and 6 Mn.", "The formation energy is relative to rhombohedral Bi, Mn's fitted energy, grey Sn and O₂'s fitted energy.", "Occupations of the d shells' natural orbitals, out of 1 for each spin, with U = 1.7 eV on Mn: Mn, majority 1.00 × 2, 0.99 × 3 and minority 0.09 × 2, 0.03 × 3."]}, "run_times": {"relaxation_and_ground_state": ["The learned potential PET-OMat, first guess at the structure, which DFT may not use (10 atoms): 9 s on 4 vCPUs (AMD EPYC).", "r²SCAN+U single point, 3 runs (spin-polarised): from 9 s (20 atoms, 32 k-points, light settings) to 15 s (10 atoms, 4×4×4 k-mesh) on 4 vCPUs (AMD EPYC), summing to 36 s.", "r²SCAN+U single point, 5 runs (spin-polarised): from 10 s (20 atoms, 32 k-points, light settings) to 33 s (20 atoms, 162 k-points) on 16 vCPUs (AMD EPYC), summing to 79 s.", "r²SCAN+U relaxation (10 atoms, 4×4×4 k-mesh, spin-polarised, 8 steps): 17 s on 4 vCPUs (AMD EPYC).", "r²SCAN+U single point with band energies, 3 runs (20 atoms, spin-polarised): from 13 s (24 k-points, bands at 13 k-points) to 76 s (162 k-points, bands at 130 k-points) on 16 vCPUs (AMD EPYC), summing to 2.4 min.", "r²SCAN+U+SOC single point with band energies, 2 runs (20 atoms, 24 k-points): 1.7 min (bands at 13 k-points) and 20 min (with a search for the band edges over many further k-points) on 16 vCPUs (AMD EPYC).", "Together these used 6.8 vCPU-hours."]}}